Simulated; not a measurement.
{"material": "amorphous SiO₂/largely crystalline HfO₂ with an oxide layer of 50% Li and 50% Sc", "family": "dipole layers between amorphous silica and largely crystalline hafnia", "design": {"dopant": "Sc", "codopant": "Li", "share": 50}, "added_cations_1e14_per_cm2": {"Li": 3.63, "Sc": 3.63}, "method": "Learned potentials made this structure. NEP89 quenched the two films, and PET-MAD relaxed them, and then, with every mass set to 25 u, melted the middle of the stack at 5000 K, held it at 3200 K for 4.5 ps, cooled it to 1400 K in 9 ps and then to 100 K, and relaxed it. r²SCAN at 500 eV (PAW, Γ point, dipole correction) then relaxed it for up to 12 steps, towards 0.12 eV/Å. Atoms tagged 0 stayed where the potentials put them, and those tagged 2 moved as one body. The undoped stacks' and crystalline oxides' values were calculated beforehand in the DFT code, with the same PAW files. A threshold shift is the vacuum step of a blank, which is the same stack with a layer of HfO₂, less this stack's.", "check_against_measurements": "This method missed its check: for six elements, differences between mean shifts were 0.32 V off, where 0.25 was allowed and predicting no change gives 0.44. That supports a large change's direction, and not its size. The other quantities are unchecked. No measured shift was compared for Li. Measured with Sc alone, in other stacks: −0.05 V for a whole film of its oxide, with fixed charge taken out (Adachi et al., ECS Transactions 11(4), 157, 2007).", "limits": "There is no silicon channel, gate metal or fixed charge, and the layer was put at the interface by hand. The potentials have no explicit long-range electrostatics. PET-MAD's energies favour large dipoles more than r²SCAN's do, so it probably exaggerates differences between layers. The slab's free faces can set its gap. The melt's height is fixed by an assumed volume for each oxide, which the added thickness mostly repeats.", "note": "This is one small glass. Its step scatters from glass to glass by 0.6 to 1.2 V, depending on the layer, so only the mean of many is a prediction. A state's shares are as the DFT code divides it among the atoms, and another division would give other shares.", "zero_of_the_shifts": "The blank only adds HfO₂ to HfO₂, which should shift nothing, yet its vacuum step lies 0.26 ± 0.05 V from that of the stack with no layer, for an unknown cause. So the zero of these shifts is unsure by about that much, and those from the blank were mostly more negative than the measured ones.", "threshold_shift_of_all_cells_V": {"mean": -0.654, "standard_error": 0.082, "cells": 128, "mean_from_the_stack_with_no_layer": -0.389}, "r2SCAN": {"vacuum_step_hafnia_less_silica_eV": -0.712, "slab_gap_eV": 4.436, "highest_filled_state_shares": {"O": 0.93, "Si": 0.02, "Hf": 0.01, "Li": 0.03, "Sc": 0.02}, "lowest_empty_state_shares": {"O": 0.39, "Si": 0.0, "Hf": 0.42, "Li": 0.0, "Sc": 0.18}, "threshold_shift_V": -1.149, "largest_force_left_eV_per_angstrom": 0.095, "dopants": {"Li": {"effective_coordination_number": 2.89, "oxygen_bond_angstrom": 1.976, "share_of_its_oxygens_on_Si": 0.73, "share_of_its_oxygens_on_Hf": 0.27}, "Sc": {"effective_coordination_number": 4.34, "oxygen_bond_angstrom": 2.049, "share_of_its_oxygens_on_Si": 0.56, "share_of_its_oxygens_on_Hf": 0.5}}, "Si_O_Si_bridges": 43, "oxygens_on_one_Si": 10, "O_O_bonds": 0}, "structure_from_the_learned_potentials": {"cell_angstrom": [10.5, 10.5, 28.0], "elements": "O O O O Si O Si O O O O O Si O O Si Si Si O Si Si O O O Si O Si O O Si O O O Si O O O O O Si Si O O Si O O O O O Si Si O O O O O O Si Si O Si O O O Si Si O O Si O O Si O Hf Hf O O O O O O O O O O O O Hf O O Hf Hf O O O Hf Hf O O Hf O Hf Hf O Hf Hf Hf Hf O O Hf O Hf O O O O O O O O O O Hf O O O O Hf Hf Hf Hf O O O O Hf O Hf O O Hf O O O O O Li O Sc Sc Li O O Sc O Li Sc O Li", "tags": "0100111100100001010001101111000100100000111011001000101111110001101011012121122222111221122212221112111211211122221211112111212221121222222121111111111111111111", "positions_angstrom": [[7.958, 3.794, 7.686], [6.226, 8.553, 10.038], [5.118, 6.359, 5.386], [9.864, 5.05, 6.135], [2.898, 9.698, 9.577], [0.937, 2.879, 9.946], [4.123, 3.209, 12.879], [5.836, 9.95, 12.294], [9.252, 0.925, 7.838], [0.346, 1.408, 5.704], [4.795, 5.554, 10.734], [6.62, 9.999, 7.7], [1.799, 3.466, 8.648], [5.679, 4.941, 7.475], [5.818, 0.955, 5.527], [10.254, 5.952, 14.328], [1.825, 1.175, 6.382], [6.92, 9.425, 11.239], [1.164, 7.209, 6.593], [4.845, 2.131, 6.078], [5.746, 4.946, 5.842], [6.477, 3.812, 9.788], [9.498, 1.853, 14.029], [1.703, 10.051, 6.388], [0.938, 1.378, 10.617], [1.688, 7.659, 12.804], [8.273, 6.762, 11.92], [7.142, 5.581, 11.934], [5.318, 7.782, 7.716], [0.31, 5.913, 7.167], [3.46, 8.271, 6.041], [3.018, 4.037, 11.947], [8.858, 8.914, 8.866], [5.643, 9.071, 8.649], [2.948, 8.732, 10.875], [2.117, 8.838, 8.466], [7.311, 4.863, 5.377], [4.976, 3.59, 5.326], [1.847, 2.175, 7.67], [2.095, 8.552, 6.868], [9.634, 7.578, 9.44], [10.484, 9.864, 13.671], [7.736, 0.106, 10.373], [9.296, 1.217, 6.208], [9.152, 4.926, 14.978], [3.18, 3.999, 9.318], [4.357, 10.012, 8.967], [9.771, 6.56, 8.192], [8.735, 6.657, 10.387], [6.4, 3.652, 8.159], [5.002, 7.804, 6.116], [8.697, 2.614, 5.632], [0.435, 7.976, 10.346], [8.28, 0.032, 5.658], [10.223, 0.459, 10.127], [5.587, 3.586, 12.281], [2.21, 6.147, 10.628], [8.946, 0.018, 9.226], [0.274, 0.952, 13.696], [3.432, 9.779, 14.053], [6.719, 10.214, 6.063], [3.318, 1.574, 5.804], [5.481, 2.404, 7.588], [0.893, 1.556, 12.248], [3.3, 4.971, 10.623], [8.514, 4.124, 6.19], [2.297, 0.602, 10.127], [6.064, 8.851, 5.438], [6.086, 4.643, 11.146], [7.275, 9.516, 16.896], [1.253, 4.799, 7.899], [1.771, 7.607, 11.227], [6.22, 2.428, 20.85], [8.643, 9.491, 18.463], [7.685, 2.426, 22.243], [1.946, 9.311, 16.659], [10.111, 4.041, 19.046], [0.967, 5.929, 20.854], [0.967, 9.433, 20.85], [0.97, 2.432, 20.86], [8.943, 9.442, 20.653], [3.731, 7.682, 22.609], [7.55, 7.741, 18.65], [9.978, 2.556, 16.868], [4.754, 5.836, 17.0], [6.537, 4.174, 22.672], [3.694, 9.443, 20.654], [0.88, 0.648, 17.139], [4.764, 2.482, 17.071], [3.729, 4.18, 22.62], [5.107, 7.677, 21.144], [7.69, 5.926, 22.242], [7.234, 5.854, 17.013], [1.292, 7.681, 22.662], [8.945, 2.43, 20.661], [5.101, 0.679, 21.142], [6.04, 4.218, 17.419], [6.022, 7.85, 15.117], [7.325, 2.632, 16.731], [10.351, 0.682, 21.145], [4.806, 0.68, 18.967], [6.083, 7.656, 17.072], [3.43, 9.343, 18.506], [6.542, 7.677, 22.668], [3.442, 5.947, 18.514], [6.002, 0.645, 17.211], [7.69, 9.43, 22.239], [3.42, 2.399, 18.559], [10.118, 0.758, 18.865], [4.747, 9.426, 17.042], [2.439, 5.929, 22.239], [6.217, 9.428, 20.854], [2.438, 2.43, 22.248], [8.977, 4.181, 22.616], [2.293, 0.575, 18.584], [1.285, 0.679, 22.672], [2.255, 7.661, 18.665], [1.071, 5.056, 14.122], [2.313, 4.188, 18.862], [7.53, 4.145, 18.841], [8.976, 0.678, 22.618], [10.059, 7.783, 18.96], [4.823, 4.18, 19.032], [8.574, 5.976, 18.577], [6.534, 0.679, 22.668], [2.037, 5.83, 16.891], [3.727, 0.682, 22.616], [1.289, 4.183, 22.674], [10.354, 7.682, 21.141], [8.693, 2.45, 18.54], [0.727, 7.602, 17.267], [10.353, 4.178, 21.148], [10.074, 5.854, 17.291], [8.944, 5.932, 20.657], [8.981, 7.683, 22.61], [3.697, 5.926, 20.656], [2.438, 9.433, 22.238], [3.694, 2.434, 20.662], [5.102, 4.175, 21.148], [9.982, 9.489, 16.912], [6.218, 5.925, 20.857], [0.874, 4.195, 17.461], [4.796, 7.644, 18.947], [9.46, 6.488, 12.969], [2.024, 2.48, 16.995], [7.54, 0.787, 18.662], [3.825, 1.633, 12.835], [9.322, 8.976, 15.053], [5.479, 0.731, 15.215], [8.744, 3.092, 15.305], [1.646, 8.907, 14.33], [1.264, 3.88, 12.744], [0.17, 7.378, 15.169], [3.823, 3.521, 14.436], [3.581, 1.429, 14.837], [7.802, 8.323, 12.098], [3.916, 10.404, 12.174], [5.391, 9.458, 14.264], [1.407, 1.024, 14.918], [2.738, 5.063, 15.03]]}, "structure_after_r2SCAN": {"cell_angstrom": [10.5, 10.5, 28.0], "elements": "O O O O Si O Si O O O O O Si O O Si Si Si O Si Si O O O Si O Si O O Si O O O Si O O O O O Si Si O O Si O O O O O Si Si O O O O O O Si Si O Si O O O Si Si O O Si O O Si O Hf Hf O O O O O O O O O O O O Hf O O Hf Hf O O O Hf Hf O O Hf O Hf Hf O Hf Hf Hf Hf O O Hf O Hf O O O O O O O O O O Hf O O O O Hf Hf Hf Hf O O O O Hf O Hf O O Hf O O O O O Li O Sc Sc Li O O Sc O Li Sc O Li", "tags": "0100111100100001010001101111000100100000111011001000101111110001101011012121122222111221122212221112111211211122221211112111212221121222222121111111111111111111", "positions_angstrom": [[7.958, 3.794, 7.686], [6.24, 8.55, 10.024], [5.118, 6.359, 5.386], [9.864, 5.05, 6.135], [2.888, 9.712, 9.57], [0.907, 2.896, 9.915], [4.017, 3.291, 12.806], [5.749, 9.995, 12.2], [9.252, 0.925, 7.838], [0.346, 1.408, 5.704], [4.791, 5.58, 10.622], [6.62, 9.999, 7.7], [1.799, 3.466, 8.648], [5.679, 4.941, 7.475], [5.818, 0.955, 5.527], [10.079, 5.755, 14.09], [1.825, 1.175, 6.382], [6.89, 9.439, 11.234], [1.164, 7.209, 6.593], [4.845, 2.131, 6.078], [5.746, 4.946, 5.842], [6.476, 3.781, 9.777], [9.132, 1.548, 13.726], [1.703, 10.051, 6.388], [0.919, 1.383, 10.549], [1.724, 7.459, 12.74], [8.162, 6.746, 11.814], [7.048, 5.574, 11.906], [5.318, 7.782, 7.716], [0.31, 5.913, 7.167], [3.46, 8.271, 6.041], [2.954, 4.189, 11.894], [8.858, 8.914, 8.866], [5.643, 9.071, 8.649], [2.867, 8.766, 10.874], [2.117, 8.838, 8.466], [7.311, 4.863, 5.377], [4.976, 3.59, 5.326], [1.847, 2.175, 7.67], [2.095, 8.552, 6.868], [9.579, 7.566, 9.429], [10.381, 9.706, 13.241], [7.747, 0.103, 10.378], [9.296, 1.217, 6.208], [8.928, 4.701, 14.622], [3.195, 3.971, 9.288], [4.357, 10.012, 8.967], [9.771, 6.56, 8.192], [8.528, 6.704, 10.259], [6.4, 3.652, 8.159], [5.002, 7.804, 6.116], [8.697, 2.614, 5.632], [0.353, 7.925, 10.372], [8.28, 0.032, 5.658], [10.254, 0.412, 10.059], [5.499, 3.577, 12.206], [2.231, 6.214, 10.396], [8.938, 0.007, 9.215], [0.018, 0.804, 13.432], [3.211, 9.843, 13.813], [6.719, 10.214, 6.063], [3.318, 1.574, 5.804], [5.481, 2.404, 7.588], [0.752, 1.608, 12.155], [3.289, 5.027, 10.53], [8.514, 4.124, 6.19], [2.306, 0.637, 10.095], [6.064, 8.851, 5.438], [6.029, 4.636, 11.094], [6.858, 9.366, 16.488], [1.253, 4.799, 7.899], [1.743, 7.572, 11.167], [5.751, 2.289, 20.447], [8.23, 9.332, 18.047], [7.216, 2.287, 21.84], [1.596, 9.148, 16.324], [9.646, 3.904, 18.623], [0.498, 5.79, 20.45], [0.498, 9.294, 20.447], [0.501, 2.293, 20.457], [8.474, 9.303, 20.249], [3.262, 7.543, 22.206], [7.124, 7.579, 18.233], [9.569, 2.385, 16.476], [4.302, 5.696, 16.601], [6.068, 4.035, 22.269], [3.225, 9.304, 20.251], [0.451, 0.528, 16.786], [4.302, 2.276, 16.683], [3.26, 4.041, 22.217], [4.638, 7.538, 20.74], [7.221, 5.786, 21.839], [6.803, 5.678, 16.593], [0.823, 7.542, 22.259], [8.476, 2.29, 20.258], [4.632, 0.54, 20.739], [5.588, 4.061, 16.984], [5.56, 7.625, 14.754], [6.921, 2.495, 16.356], [9.882, 0.543, 20.742], [4.365, 0.526, 18.589], [5.654, 7.468, 16.695], [3.015, 9.216, 18.094], [6.074, 7.538, 22.265], [2.999, 5.817, 18.139], [5.622, 0.499, 16.892], [7.221, 9.291, 21.836], [2.963, 2.277, 18.184], [9.675, 0.619, 18.481], [4.342, 9.316, 16.604], [1.97, 5.79, 21.836], [5.748, 9.289, 20.45], [1.969, 2.291, 21.844], [8.508, 4.042, 22.213], [1.865, 0.447, 18.199], [0.817, 0.54, 22.268], [1.83, 7.542, 18.343], [0.894, 4.841, 13.988], [1.848, 4.069, 18.485], [7.053, 3.993, 18.438], [8.508, 0.539, 22.214], [9.608, 7.668, 18.58], [4.369, 4.028, 18.605], [8.128, 5.805, 18.171], [6.065, 0.54, 22.265], [1.622, 5.735, 16.562], [3.259, 0.543, 22.213], [0.82, 4.044, 22.271], [9.886, 7.542, 20.737], [8.255, 2.318, 18.141], [0.326, 7.479, 16.936], [9.884, 4.039, 20.745], [9.65, 5.744, 16.921], [8.475, 5.792, 20.253], [8.513, 7.544, 22.206], [3.228, 5.787, 20.253], [1.97, 9.294, 21.834], [3.226, 2.295, 20.258], [4.633, 4.036, 20.744], [9.598, 9.356, 16.504], [5.749, 5.786, 20.454], [0.447, 4.079, 17.047], [4.366, 7.516, 18.53], [9.431, 6.343, 12.693], [1.609, 2.38, 16.63], [7.129, 0.633, 18.299], [3.585, 1.755, 12.695], [9.143, 8.757, 14.49], [5.243, 0.713, 14.901], [8.354, 2.885, 14.904], [1.513, 8.867, 14.135], [1.16, 3.722, 12.561], [-0.104, 7.221, 14.868], [3.777, 3.587, 14.367], [3.363, 1.446, 14.693], [7.732, 8.309, 12.123], [3.832, 10.555, 12.058], [5.136, 9.38, 14.095], [1.077, 0.862, 14.692], [2.599, 5.113, 14.851]]}, "run_times": ["melt and quench of 2 cells with the learned potential PET-MAD, 64 runs (160 atoms): 2,253 to 5,041 s each on 4 vCPUs (AMD EPYC, Intel Xeon).", "r²SCAN relaxation, 128 runs (160 atoms): 98 to 742 s each on 16 vCPUs (AMD EPYC, Intel Xeon).", "HSE06 single point, 4 runs (160 atoms): 437 to 565 s each on 16 vCPUs (AMD EPYC)."]}